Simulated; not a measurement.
{"formula": "SrPdZnSb2", "space_group": "P4/nmm", "property": "band gap", "method": {"name": "HSE06, without phonons or spin–orbit coupling, but for the values that name the coupling", "program": "dft", "known_error": "In our tests HSE06 closed several narrow gaps, of up to 0.3 eV, and an optical one of 0.75 eV. A zero can also be false where the real crystal has a lower symmetry."}, "values": {"band_gap_eV": 0.0, "band_gap_with_spin_orbit_eV": 0.0}, "structure": {"origin_choice": 2, "cell": {"a": 4.633, "c": 11.296}, "sites": [["Sr", "2c", 0.25, 0.25, 0.2577], ["Pd", "2c", 0.25, 0.25, 0.6298], ["Zn", "2a", 0.75, 0.25, 0], ["Sb", "2b", 0.75, 0.25, 0.5], ["Sb", "2c", 0.25, 0.25, 0.8664]], "relaxed_in": "r²SCAN", "starting_structure": "a calculated one from the Open Quantum Materials Database"}, "ground_state": {"method": "r²SCAN", "program": "dft", "energy_above_hull_meV_per_atom": 43, "band_gap_eV": 0.0, "band_gap_with_spin_orbit_eV": 0.0, "magnetic_order": "none"}, "notes_on_the_results": {"notes": ["The valence and conduction bands overlap, by at least 0.39 eV.", "When HSE06 is made self-consistent with spin–orbit coupling, any gap is still under 0.05 eV."]}, "run_times": {"this_property": ["HSE06 single point with band energies (10 atoms, 64 k-points, bands at 9 k-points): 19 s on 16 vCPUs (AMD EPYC).", "HSE06+SOC single point with band energies (10 atoms, 64 k-points, bands at 2 k-points): 2.5 min on 32 vCPUs (AMD EPYC).", "Together these used 86 vCPU-minutes."]}}